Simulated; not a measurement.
{"formula": "CeCuSn", "space_group": "P6_3/mmc", "property": "surface energy and work function", "of": {"face": "(1 0 -1 2)", "termination": "CuSn, with 2 Ce at 0.47 Å beneath it as cut"}, "method": {"name": "r²SCAN on a slab", "program": "dft"}, "notes": ["The cut breaks 11.6 Ce–Cu (3.33 Å), 11.6 Ce–Sn (3.33 Å) and 3.9 Cu–Sn (2.62 Å) bonds per nm², for the two new faces together.", "The slab is bare and stoichiometric. A learned potential (PET-OMat) chose its cut and starting positions, from which r²SCAN relaxed it, with its middle held.", "The values leave out spin–orbit coupling.", "The remaining notes are on the crystal's structure and ground state.", "A real form can lie above another if it is made at high pressure or temperature. DFT can also misrank two forms, as r²SCAN puts rutile above anatase, and hcp Co above bcc.", "r²SCAN leaves the 4f electron of trivalent Ce at the Fermi level, which can make an insulator a metal. A partly filled 4f shell has several states in r²SCAN, and a calculation can end in one that is up to 0.1 eV per atom above the lowest.", "r²SCAN can give a metal moments that are too large, or that the real one lacks, and can choose the wrong order."], "caution": "Some of these results are doubtful; see the notes after them.", "structure": {"cell": {"a": 4.533, "c": 8.24}, "sites": [["Ce", "2a", 0, 0, 0], ["Cu", "2c", "1/3", "2/3", 0.25], ["Sn", "2d", "1/3", "2/3", 0.75]], "relaxed_in": "r²SCAN", "starting_structure": "a calculated one from the Materials Project", "slab": {"atoms": 24, "thickness_A": 11.4, "surface_cell": {"a": 4.53, "b": 11.38, "gamma": 90.0}}}, "values": {"surface_energy_J_per_m2": null, "work_function_eV": null}, "ground_state": {"method": "r²SCAN", "program": "dft", "energy_above_hull_meV_per_atom": 9, "magnetic_order": "ferromagnetic", "kind_of_order_is_decided_in_this_method": false}, "notes_on_the_results": {"notes": ["Those differ slightly, which adds to the error of any difference between the runs, and can by itself fail a check.", "The slab, or the cell that it's set against, may not have kept the crystal's state of spins and orbitals. So its figures are unreliable, and none is given as a value.", "The remaining notes are on the crystal's structure and ground state.", "The crystal lies 9 meV per atom above another structure of this formula, one from OQMD in space group F-43m.", "The magnetic order is undecided, since the lowest states are too close to rank with confidence."], "on_the_method": {"known_error": "None applies, since it gives no value."}}, "run_times": {"this_property": ["The learned potential PET-OMat, first guess at the structure, which DFT may not use (6 atoms): 11 s on 4 vCPUs (AMD EPYC).", "The learned potential PET-OMat, screening and relaxations of candidate slabs, 3 runs (at most 96 atoms): from 37 s (1 face) to 3.8 min (13 faces) on 16 vCPUs, summing to 5.8 min.", "r²SCAN relaxation in a fixed cell, 3 runs (spin-polarised, cell with vacuum): from 4.7 min (12 atoms, 64 k-points, 7 steps) to 1.7 h (18 atoms, 40 k-points, 6 steps) on 16 vCPUs, summing to 2.3 h.", "r²SCAN relaxation in a fixed cell (24 atoms, 40 k-points, spin-polarised, cell with vacuum, 6 steps): 49 min on 32 vCPUs (AMD EPYC).", "r²SCAN single point, with its SCF unconverged, 3 runs (spin-polarised, cell with vacuum): from 17 min (18 atoms, 84 k-points) to 20 min (24 atoms, 84 k-points) on 16 vCPUs (AMD EPYC), summing to 55 min.", "r²SCAN single point, 3 runs (spin-polarised, cell with vacuum): from 24 min (18 atoms, 84 k-points) to 61 min (24 atoms, 84 k-points) on 32 vCPUs, summing to 2.2 h.", "r²SCAN single point, 2 runs (12 atoms, spin-polarised): 4.7 min (672 k-points) and 11 min (144 k-points, cell with vacuum) on 16 vCPUs (AMD EPYC).", "r²SCAN single point, 2 runs (6 atoms, spin-polarised): 2.3 min (1,152 k-points) and 10 min (1,428 k-points) on 4 vCPUs (AMD EPYC).", "r²SCAN single point (6 atoms, 1,380 k-points, spin-polarised): 4.2 min on 4 vCPUs (AMD EPYC).", "r²SCAN relaxation in a fixed cell, with its SCF unconverged, 2 runs (40 k-points, spin-polarised, cell with vacuum): 10 min (18 atoms) and 13 min (24 atoms) on 16 vCPUs (AMD EPYC).", "Together these used 160 vCPU-hours.", "These runs were for 4 cuts of its faces together."]}}